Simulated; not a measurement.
{"formula": "CeFe4P12", "space_group": "Im-3", "property": "relaxed structure and ground state", "method": {"name": "r²SCANh", "program": "dft", "in_general": "The crystal is relaxed with density functional theory in a plane-wave PAW code, using r²SCANh, a hybrid of r²SCAN with a tenth of exact exchange, with spin. DFT starts from a learned potential's guess (PET-MAD or PET-OMat) where that lies near the starting structure, and from the starting structure too where the guess goes far. A few collinear magnetic orders are tried wherever a moment survives, and the relaxation keeps the starting symmetry unless such an order lowers it. All this is at 0 K, for perfectly ordered crystals, without zero-point energy, spin–orbit coupling, a Hubbard U or long-range dispersion forces. Here r²SCAN relaxes each crystal first and searches its magnetic orders. r²SCANh then relaxes it again on a coarser k-mesh, and its energy is corrected to the usual mesh by the change that r²SCAN shows between the two. That leaves an error of about 2 meV per atom in an insulator, and up to 20 in a metal. Where both functionals give a crystal no moments and a gap of over 0.15 eV, and r²SCAN shows that the coarser mesh displaces its structure, that is corrected in the same way.", "caveats": ["Elemental Ce has several states of the f electrons in r²SCANh, and we haven't checked that the lowest is found. So a formation energy is less sure than usual."]}, "notes": ["Ce's 4f electrons are in the valence. Functionals often place such levels poorly, and we haven't tested r²SCANh on them.", "r²SCANh began from r²SCAN's result, and ran on a coarser k-mesh. Its energy is corrected to the usual mesh by the change that r²SCAN shows between the two, which in a metal leaves it uncertain by 5 to 20 meV per atom.", "Elemental Ce has several states of the f electrons in r²SCANh, and we haven't checked that the lowest is found. So a formation energy is less sure than usual."], "caution": "Some of these results are doubtful; see the notes after them.", "values": {"volume_Å3_per_atom": 13.63, "density_g_per_cm3": 5.27, "formation_energy_eV_per_atom": -0.506, "magnetic_order": "ferrimagnetic", "net_spin_moment_μB_per_formula_unit": 0.06, "largest_atomic_spin_moment_μB": 0.66}, "structure": {"cell": {"a": 7.739}, "sites": [["Ce", "2a", 0, 0, 0], ["Fe", "8c", 0.25, 0.25, 0.25], ["P", "24g", 0, 0.1505, 0.3526]], "relaxed_in": "r²SCANh", "starting_structure": "a calculated one from the Materials Project", "before_relaxation": {"space_group": "Im-3", "cell": {"a": 7.751}, "sites": [["Ce", "2a", 0, 0, 0], ["Fe", "8c", 0.25, 0.25, 0.25], ["P", "24g", 0, 0.1509, 0.3515]]}}, "notes_on_the_results": {"notes": ["Relaxed CeFe₄P₁₂: space group Im-3, 17 atoms in the primitive cell, 13.63 Å³ per atom, 5.27 g/cm³", "Neighbours: Ce has 12 P at 2.97 Å and 8 Fe at 3.35 Å [distorted CeP₁₂ icosahedron]. Fe has 6 P at 2.23 Å and 2 Ce at 3.35 Å [FeP₆ octahedron, angles 82 to 98°]. P has 2 Fe at 2.23 Å, 2 P at 2.28 and 2.33 Å and 1 Ce at 2.97 Å. The shortest Fe–Fe distance is 3.87 Å.", "Formation energy: −0.506 eV per atom, from double hcp Ce (space group P6_3/mmc, ferrimagnetic in the lowest state that our search found in r²SCANh; r²SCANh puts this form 228 meV per atom lower than fcc Ce), ferromagnetic bcc Fe (space group Im-3m) and black P (space group Cmce; measured enthalpies usually start from red P or else from white P, which lies higher).", "Magnetism: ferrimagnetic, with a net moment of 0.06 μB per formula unit (μ₀M = 0.003 T). The moments within atomic spheres, whose radii are about 0.4 of each atom's shortest bond and so grow with it, are Ce 0.66, Fe −0.16 μB. They are largely cancelled by an opposed spin that is spread over the other atoms and between them. r²SCAN gives smaller moments or none. These came from a start with parallel high spins in r²SCANh, which ended 2 meV per atom below its run from r²SCAN's state, before any atom moved. Opposed spins of that size weren't tried, so they may lie lower.", "A second start, with a U on the open shells, didn't converge in at least one of the states that were compared. So a lower state may have been missed, which can lie 0.2 eV per atom below this one.", "r²SCAN had relaxed the crystal to 13.75 Å³ per atom.", "Band gap (r²SCANh): not settled. The run ends with no gap, but an unscreened hybrid keeps a slight overlap of bands that its start had, so a gap of a few tenths of an eV isn't ruled out."]}, "run_times": {"this_calculation": ["r²SCAN single point, 8 runs (17 atoms): from 12 s (32 k-points) to 76 s (6×6×6 k-mesh, spin-polarised) on 4 vCPUs, summing to 5.4 min.", "r²SCAN relaxation (17 atoms, 5×5×5 k-mesh, 4 steps): 13 s on 16 vCPUs (AMD EPYC).", "r²SCANh single point, 2 runs (17 atoms, 32 k-points): 25 s and 2.8 min (spin-polarised) on 16 vCPUs (AMD EPYC).", "PBEsol+U single point, 3 runs (17 atoms, 3×3×3 k-mesh, spin-polarised): 10 to 81 s each on 4 vCPUs (Intel Xeon), summing to 2.0 min.", "PBEsol+U search for the lowest filling of the orbitals (17 atoms, 3×3×3 k-mesh, spin-polarised, light settings): 27 s on 4 vCPUs (Intel Xeon).", "r²SCANh single point, with its SCF unconverged, 2 runs (17 atoms, 32 k-points, spin-polarised): 55 to 84 s each on 16 vCPUs (AMD EPYC).", "r²SCANh relaxation, 2 runs (17 atoms, 32 k-points, 4 steps): 73 s and 3.9 min (spin-polarised) on 16 vCPUs (AMD EPYC).", "Together these used 3.4 vCPU-hours."]}}